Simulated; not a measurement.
{"formula": "Ba2Au4InAl3", "space_group": "P-4m2", "property": "Bader charges", "method": {"name": "r²SCAN, with Bader's analysis of the density", "program": "our DFT code", "known_error": "In our tests on over 100 crystals, our DFT code's and VASP's mean charges of an element differed by 0.01 e in the median, and by about 0.3 e at most, in perchlorates, where our DFT code's match a calculation with all the electrons."}, "notes": ["Sites are numbered by element in the order of the structure's list, and are given only where an element's atoms differ by 0.05 e or more.", "A Bader charge is not an oxidation state: in a salt it's usually smaller, and in an alloy it also counts how the atoms share the space.", "Our own script averages the atoms' charges, and gives any maximum of the density on a bond between two like atoms of a non-metal or metalloid to those atoms.", "Electrons between the atoms, as in an electride, count as an atom's unless the density has a maximum there.", "The values leave out spin–orbit coupling."], "structure": {"cell": {"a": 4.728, "c": 10.551}, "sites": [["Ba", "2g", 0, 0.5, 0.2451], ["Au", "1a", 0, 0, 0], ["Au", "1b", 0.5, 0.5, 0], ["Au", "2g", 0, 0.5, 0.6396], ["In", "1c", 0.5, 0.5, 0.5], ["Al", "1d", 0, 0, 0.5], ["Al", "2g", 0, 0.5, 0.8874]], "relaxed_in": "r²SCAN", "starting_structure": "a calculated one from the Alexandria database"}, "values": {"mean_charges_e": {"Ba": 1.29, "Au": -1.74, "In": 0.34, "Al": 1.34}, "charges_of_unlike_sites_e": {"Au1": -1.63, "Au2": -1.64, "Au3": -1.85, "Al1": 0.99, "Al2": 1.52}, "mean_basin_volumes_Å3": {"Ba": 25.5, "Au": 31.8, "In": 21.6, "Al": 11.9}}, "ground_state": {"method": "r²SCAN", "program": "our DFT code", "energy_above_hull_meV_per_atom": 62, "magnetic_order": "none"}, "run_times": {"this_property": ["Our DFT code, r²SCAN single point with Bader charges (10 atoms, 384 k-points): 45 s on 4 vCPUs (AMD EPYC)."]}}